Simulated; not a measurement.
{"formula": "Sb3As", "space_group": "R-3m", "property": "Mössbauer parameters", "of": {"nucleus": "121Sb"}, "method": {"name": "r²SCAN+rVV10", "program": "dft", "known_error": "In our tests its isomer shifts missed 16 measured ones by 0.5 mm/s on average, and its quadrupole couplings missed 83 measured ones of various elements, three of them Sb's, by 10% in the median."}, "notes": ["The parameters are for atoms at rest. Velocities are for the γ ray of 37.13 keV. The coupling is eQVzz, for the ground level's tabulated quadrupole moment Q of −543 mb (Stone, IAEA, INDC(NDS)-0833, 2021). A site's number counts its element's sites in the structure's order.", "The isomer shift is against InSb, from the density at the nucleus by a straight line that is fitted to the measured shifts of 16 sites. In our tests that line put InSb itself at +0.47 mm/s, and not at zero. How well it ranks similar crystals hasn't been tested.", "Spin–orbit coupling is left out, which can move the gradients at and beside Sb. In our tests it moved some heavy elements' by next to nothing, and Bi's in Bi₂Se₃ by over half."], "caution": "Some of these results are doubtful; see the notes after them.", "structure": {"cell": {"a": 4.218, "c": 20.612}, "sites": [["Sb", "3a", 0, 0, 0], ["Sb", "6c", 0, 0, 0.2449], ["As", "3b", 0, 0, 0.5]], "relaxed_in": "r²SCAN+rVV10", "starting_structure": "a calculated one from the Alexandria database"}, "values": {"sites": {"Sb1": {"isomer_shift_mm_per_s": -1.8, "quadrupole_coupling_mm_per_s": -0.7, "Vzz_1e21_V_per_m2": 1.6, "asymmetry": 0, "Vzz_axis": "along c"}, "Sb2": {"isomer_shift_mm_per_s": -3.09, "quadrupole_coupling_mm_per_s": 0.01}}, "mean_isomer_shift_mm_per_s": -2.66}, "ground_state": {"method": "r²SCAN+rVV10", "program": "dft", "energy_above_hull_meV_per_atom": 73, "magnetic_order": "none"}, "notes_on_the_results": {"notes": ["At Sb2, a coarser mesh of k-points changes the quadrupole coupling by 0.01 mm/s.", "So its gradient, in 10²¹ V/m², isn't given as a value: Vzz = −0.019 along c and η = 0.", "By Löwdin's projections, Sb1's valence shell holds 1.74 s and 3.26 p electrons, of which the p orbital along the axis of Vzz holds 1.07 electrons, and the two across it 1.09 each on average; Sb2's valence shell holds 1.78 s and 3.03 p electrons, of which the p orbital along the axis of Vzz holds 1.01 electrons, and the two across it 1.01 each on average. These counts move charge from anions to cations, so they compare only between sites with like neighbours, and to about 0.03 electron. In our tests an imbalance of under 0.2 electron followed the gradient poorly. In a few test crystals an s electron was worth about −19 mm/s of shift, and a p electron +1.", "The remaining notes are on the crystal's structure and ground state.", "Another structure of this formula, one from Alexandria in space group Pmm2, lies 38 meV per atom below the crystal."]}, "run_times": {"this_property": ["r²SCAN+rVV10 single point with electric field gradients, 2 runs (4 atoms): 11 s (4,000 k-points) and 26 s (10,584 k-points) on 16 vCPUs (Intel Xeon).", "r²SCAN+rVV10 single point (4 atoms, 2,048 k-points): 40 s on 4 vCPUs (Intel Xeon).", "Together these used 13 vCPU-minutes."]}}